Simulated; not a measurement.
{"defect": "a dangling bond on N, backed by three Ga", "passivant": "H", "place": "1.2 Å into the GaN from interface 2, the N face, (000-1), of GaN under HfO₂", "stack": "HfO₂ on GaN(0001)", "series": ["one dangling bond's passivants (at H167, a dangling bond on N, backed by three Ga) in a stack of HfO₂ on GaN(0001), by the passivant", "H on the dangling bonds in a stack of HfO₂ on GaN(0001)"], "model": "The clean cell has 263 atoms and is 11.5 × 11.5 Å in the plane. It repeats 13 Å of GaN and 10 Å of amorphous HfO₂, with no vacuum. The cell is a periodic stack of 13 Å of GaN(0001), at its own r²SCAN lattice in the plane, and 10 Å of amorphous HfO₂, of about 9.7 g/cm³. The channel's two faces have 14 Ga–O, 12 N–Hf, 3 N–H and 1 Ga–H bonds. The film has just enough oxygen to close every shell. The learned potentials NEP89 and PET-MAD melted the film and cooled it over about 110 ps, with restraints that kept the faces' chosen bonds, the layers and a small dipole, and kept it from crystallising. It was chosen from several such quenches for a clean gap and a weak field in the channel, in r²SCAN. r²SCAN made and undid 12 defects in it, to let it settle, and relaxed its atoms and its period. A real interface has many local structures, and this is only one model.", "method": "Plane-wave PAW DFT in our DFT code, with waves that fade out about a cutoff of 510 eV and end at 561, the one k-point (¼, ¼, ¼) and 0.01 eV of Gaussian smearing. The meta-GGA r²SCAN and the screened hybrid HSE06 each relaxed all the atoms, at a fixed lattice. The learned potential PET-MAD, which knows no charge, relaxed 12 starts of the bare defect and 13 with the passivant, and proposed their forms. Rough neutral single points, and then the relaxed states' orbitals, suggested which charges could be stable with the Fermi level between about -0.7 and 4.8 eV on HSE06's scale below. No charge past ±4 was tried, nor past ±2 in a cell that differs from the clean one only by an O atom or an added H. r²SCAN relaxed the likeliest forms, and any that were built by rule, with the charge +1, 0 or −1 when bare and 0 with the passivant. In each charge that the passivated one held, it also relaxed any new form among the lowest two that another learned potential found from those forms and 32 or more distortions. HSE06 relaxed the lowest of them, and further starts. Each charge's lowest state was then solved again with a free spin and a search for lower electronic states. A charge counts only if it stays at the defect, and its periodic images are removed by this study's own solution of Komsa and Pasquarello's model for layered dielectrics. The single points are only of the charges that HSE06 holds. So small a cell can't show a shallow level. A layer's band edges are calculated apart, in the same functional on a k-mesh, and lined up by the potential at its inner atoms. They are the bulk material's, and lack a thin layer's confinement, though a monolayer's are those of the lone sheet. A crystal's have r²SCAN's shift from spin–orbit coupling, which nothing else has, and a glass's lie in the tails of its bands. No energy has vibrations or temperature.", "known_errors": "Against 10 measured activation energies of H₂'s reaction with dangling bonds and of the H's loss, with zero-point terms, HSE06 was 0.35 eV off on average (16% of their size). That missed our marks, but beat predicting no change between like cases. The others' mean misses were: HISS 0.36 eV (17%), r²SCAN 0.39 eV (18%). At the Si and Ge of a channel, its barriers counted from H₂ in the gas were on average 0.33 eV too low (21%), and its energies to free an H atom 0.48 eV too high (18%). Some of the measured barriers count from H₂ dissolved in the oxide, which could move that first error by 0.1 eV (6%) either way. Those are all in Si, SiGe, SiC or SiO₂, and no other material's, passivant's or step's energy was checked. r²SCAN's anharmonic X–H stretches were on average 2.6% from 12 measured ones, some of them on free surfaces. That failed our check, as it did no better between like cases than predicting no change. Against 10 measured levels of dangling bonds at Si and SiC under SiO₂, HSE06 was 0.58 eV off on average (28% of the gap). That failed our check, as it did no better between like cases than predicting no change. On Si its +1/0 levels were on average 0.31 eV too low (28%), and its 0/−1 levels 0.13 eV too high (12%). On SiC those of a C adatom over a second-layer C, which may not be the measured centre, were 2.01 eV too high (62%). On the hollow site, which was tried afterwards, its +1/0 level was 0.43 eV too low (13%), and its 0/−1 level 0.92 eV too high (28%). Against 46 measured levels of main-group defects in bulk crystals, placed in the middle of such stacks' channels, HSE06 gave a value for 43, and was 0.13 eV off on average (7% of the gap). That missed our marks, but beat predicting no change between like cases. Against 24 measured levels of transition metals placed likewise, HSE06 was 0.18 eV off on average (13% of the gap). That passed our check. Against 9 measured levels in insulators, which are less surely assigned, HSE06 gave a value for 7, and was 0.54 eV off on average (8% of the insulator's calculated gap), mostly too low. That missed our marks, but beat predicting no change between like cases. Against 36 measured valence offsets at insulators, HSE06 was 0.73 eV off on average (36% of their size), mostly too low. That missed our marks, but beat predicting no change between like cases. HSE06's isotropic hyperfine couplings were a median of 22% from 9 measured ones. That missed our marks, but beat predicting no change between like cases. This stack's HSE06 barrier for holes from GaN into amorphous HfO₂, at its (0001) face, is 0.45 eV (75%) over the median of 5 laboratories' measurements, which span 1.1 eV. This stack's HSE06 barrier for holes from GaN into amorphous HfO₂, at its (000-1) face, is 0.71 eV (51%) under one laboratory's measurement. A 4×4 k-mesh moved r²SCAN's formation energies of seven defects by up to 0.03 eV (about 1%) in a stack on Si that is 12 Å wide, and a Si vacancy's by 0.18 eV (about 5%) in one of 11 Å. The search for forms had one round unless the method says two, and it can miss a lower one, above all in a glass. After one round, a harder search put some charge over 0.1 eV lower in r²SCAN in 18 of 70 random defects, by 0.55 eV on average (19% of those formation energies) and up to 1.3. After two, a third round did so in 8 of 50 others, by 0.47 eV on average (23% of those formation energies) and up to 1.0. A state with fewer than two unpaired electrons had our DFT code's light search for lower electronic states, and its standard one lowered none of 180 such states. In 139 defects, VASP's r²SCAN levels on the same structures differed by 0.02 eV on average (0.8% of the first layer's HSE06 gap). In 73 cases drawn at random, a wider search from another seed found a passivated form over 0.1 eV lower in r²SCAN for 21, by up to 3.44 eV (74% of its binding energy). In 69 cases, VASP's r²SCAN binding energy on the same structures differed by 0.03 eV on average (0.5%).", "notes": ["The passivated site is the clean stack's own, which was built round this H.", "In each charge the search preferred forms in which the passivant stays as a cap on that atom. One with other bonds can be lower.", "The lone interstitial: In HSE06's charge +1 it brings the new bonds N13–Ga58 and N73–H264. In HSE06's charge −1 it brings the new bonds Ga55–H264, Ga56–H264 and Ga58–H264.", "With the passivant: No other charge was run, as no form had an orbital at the defect that could take one in that range. This cell can't show a shallow level."], "conventions": "Edges, levels and orbitals count from each functional's own valence edge of GaN, where that layer comes nearest to the bare defect, though a lone interstitial inside that layer counts from the edge at its own place. A built-in field makes that edge vary with depth, which moves any energy that changes the charge. A binding energy is what it takes to remove the passivant, and a reaction energy is negative where passivation gives energy off. An energy at an edge or at mid-gap has the Fermi level there in GaN, and each defect in its lowest held charge. Atoms keep their numbers in the clean stack, added ones follow those, and z runs across the layers. Each near atom is at its periodic image nearest the defect, so a bond may cross the cell's edge. An IAO charge is an atom's charge in our DFT code's intrinsic atomic orbitals.", "band_edges_eV": {"HSE06": {"GaN": {"valence": 0.0, "conduction": 3.21}, "amorphous HfO₂": {"valence": -0.67, "conduction": 4.88}}, "HISS": {"GaN": {"valence": 0.0, "conduction": 4.06}, "amorphous HfO₂": {"valence": -0.82, "conduction": 5.53}}, "TASK": {"GaN": {"valence": 0.0, "conduction": 3.11}, "amorphous HfO₂": {"valence": -0.54, "conduction": 4.77}}, "r²SCAN": {"GaN": {"valence": 0.0, "conduction": 2.36}, "amorphous HfO₂": {"valence": -0.48, "conduction": 3.96}}, "G₀W₀ from HSE06, in the bulk crystal, on HSE06's scale, with no like correction to the defect's levels": {"known_error": "G₀W₀'s edges aren't shown to be better than the hybrids'. It has no vertex terms or vibrations, its gap of Si is 1.41 eV, or 26% over the 1.12 measured at room temperature, and a start from r²SCAN made seven crystals' gaps 6 to 15% narrower.", "GaN": {"valence": -0.8, "conduction": 3.11}}}, "binding_energy_eV": {"against a free H atom": {"with both in charge 0": {"HSE06": 4.69, "HISS": 4.73, "r²SCAN": 4.61}, "at the valence edge": {"HSE06": 4.69, "HISS": 4.73, "r²SCAN": 4.61}, "at mid-gap": {"HSE06": 3.79, "HISS": 3.91, "r²SCAN": 3.63}, "at the conduction edge": {"HSE06": 2.19, "HISS": 1.88, "r²SCAN": 2.45}}, "against interstitial H, as found at one place 5.1 Å into the GaN": {"at the valence edge, where HSE06 gives that the charge +1": {"HSE06": 1.14, "r²SCAN": 1.61}, "at mid-gap, where HSE06 gives that the charge +1": {"HSE06": 1.86, "r²SCAN": 1.82}, "at the conduction edge, where HSE06 gives that the charge −1": {"HSE06": 1.52, "r²SCAN": 1.82}}}, "reaction_energy_at_mid-gap_eV": {"exchanging atoms with H₂ molecules": {"HSE06": -1.53, "HISS": -1.65, "r²SCAN": -1.3}}, "effect on the gap of GaN": {"bare, it has a deep level in the gap; with the passivant, it is neutral across the gap": ["HSE06", "HISS", "r²SCAN"]}, "lowest_held_charges_as_the_Fermi_level_rises_through_that_gap": {"bare": {"HSE06": ["0", "−1"], "HISS": ["0", "−1"], "TASK": ["0", "−1"], "r²SCAN": ["0", "−1"]}, "passivated": {"HSE06": ["0"], "HISS": ["0"], "r²SCAN": ["0"]}}, "charge_transition_levels_eV": {"bare": {"0/−1": {"HSE06": 0.71, "HISS": 1.21, "TASK": 0.17, "r²SCAN": 0.21}}, "passivated": "No deep level was found."}, "agreement_of_the_functionals": {"spread_of_the_binding_energy_at_mid-gap": "0.28 eV, or 7% of HSE06's binding energy", "all_give_the_reaction_with_the_elements_one_sign": true, "all_give_one_effect_on_the_gap": true}, "bare_at_mid-gap_in_HSE06": [{"charge": "−1", "net_spin_moment_mu_B": 0, "atoms": [{"atom": "N11", "bonds_angstrom": {"Ga25": 1.903, "Ga29": 1.912, "Ga26": 1.92, "Hf230": 2.614}, "bond_angles_degrees": [84.9, 86.0, 106.0, 107.9, 113.5, 156.2], "iao_charge": -0.92, "iao_charge_in_the_clean_stack": -0.84}], "new_bonds_angstrom": {"N11–Hf230": 2.61}, "largest_move_of_a_host_atom_angstrom": {"within 5 Å": 0.25, "beyond": 0.12}, "included_correction_for_periodic_images_eV": 0.07}], "passivated_in_HSE06": [{"charge": "0", "net_spin_moment_mu_B": 0, "atoms": [{"atom": "N11", "bonds_angstrom": {"H167": 1.022, "Ga26": 1.961, "Ga29": 1.965, "Ga25": 1.972}, "bond_angles_degrees": [96.7, 108.1, 109.4, 111.7, 114.0, 116.2], "iao_charge": -0.84, "iao_charge_in_the_clean_stack": -0.84}, {"atom": "H167", "bonds_angstrom": {"N11": 1.022}, "iao_charge": 0.29, "iao_charge_in_the_clean_stack": 0.29}], "distances_across_the_defect_angstrom": {"N11–H167": 1.02}, "largest_move_of_a_host_atom_angstrom": {"within 5 Å": 0.0, "beyond": 0.0}, "included_correction_for_periodic_images_eV": 0.0, "near_atoms_angstrom": {"N11": [0.05, -0.12, 0.49], "H167": [-0.05, 0.12, -0.49], "Ga26": [-1.33, 1.11, 1.17], "Ga29": [1.88, 0.35, 1.05], "Ga25": [-0.41, -1.97, 1.0], "O251": [-1.43, 0.82, -1.97], "O225": [1.75, 0.26, -2.07], "Hf230": [1.68, -1.72, -1.46], "O169": [-0.38, -2.23, -1.86], "N12": [-0.96, 2.88, 0.43], "N14": [2.29, 2.12, 0.32], "N8": [-3.06, 0.63, 0.34], "Hf215": [-2.16, -1.23, -1.99], "N13": [3.02, -1.03, 0.38], "N7": [-2.18, -2.38, 0.3], "N41": [-1.29, 1.1, 3.07], "N44": [1.82, 0.35, 3.0], "N40": [-0.38, -1.94, 2.98], "Ga56": [0.06, -0.17, 3.65]}}], "hydrogen's_vibrations_in_r²SCAN": {"charge": "0", "stretches_with_only_that_bond's_atoms_moving_per_cm": [{"bond": "N11–H167", "length_angstrom": 1.025, "with_H": {"harmonic": 3347, "anharmonic_fundamental": 3175}, "with_D": {"harmonic": 2446, "anharmonic_fundamental": 2353}}], "harmonic_modes_of_its_H_with_all_other_atoms_held_per_cm": [936, 1034, 3242], "their_zero_point_energy_eV": {"H": 0.323, "D": 0.229}}, "higher_forms_with_the_passivant": {"charge 0": {"r²SCAN": [{"eV_higher": 1.33, "net_spin_moment_mu_B": 0}]}}, "run_times": ["r²SCAN relaxation in our DFT code, 33 runs (262 to 264 atoms): 152 to 1,046 s each on 16 vCPUs (AMD EPYC, AMD EPYC 9R45, Intel Xeon, Intel Xeon 6975P-C).", "search of the defect's forms with the learned potential PET-MAD, 4 runs (262 to 264 atoms): 167 to 352 s each on 16 vCPUs (AMD EPYC, Intel Xeon).", "r²SCAN single point with a search for lower states in our DFT code, 6 runs (262 to 264 atoms): 182 to 745 s each on 32 vCPUs (AMD EPYC, Intel Xeon).", "r²SCAN rough single points on the proposed forms in our DFT code, 10 runs (262 to 264 atoms): 165 to 428 s each on 16 vCPUs (AMD EPYC, Intel Xeon).", "HSE06 relaxation in our DFT code (263 atoms): 33 s on one H200.", "HSE06 single point with a search for lower states in our DFT code (263 atoms): 1,140 s on 32 vCPUs (AMD EPYC).", "HSE06 relaxation in our DFT code, 2 runs (262 atoms): 430 to 1,638 s each on 32 vCPUs (AMD EPYC 9755, Intel Xeon).", "HSE06 relaxation in our DFT code, 5 runs (262 to 264 atoms): 19 to 39 s each on one H100.", "HSE06 single point with a search for lower states in our DFT code, 6 runs (262 to 264 atoms): 57 to 62 s each on one H100.", "HISS single point with a search for lower states in our DFT code, 3 runs (262 to 263 atoms): 75 to 79 s each on one H100.", "HISS single point with a search for lower states in our DFT code (263 atoms): 1,463 s on 32 vCPUs (AMD EPYC).", "TASK single point with a search for lower states in our DFT code, 2 runs (262 atoms): 18 to 19 s each on one H100.", "TASK single point with a search for lower states in our DFT code (263 atoms): 170 s on 32 vCPUs (AMD EPYC).", "r²SCAN relaxation in our DFT code, 4 runs (263 atoms): 12 to 19 s each on one H100.", "relaxations with a learned potential, and not DFT, 7 runs (263 to 264 atoms): 4 to 13 s each on one shared H100.", "r²SCAN single point with a search for lower states in our DFT code, 3 runs (263 to 264 atoms): 17 to 18 s each on one H100.", "r²SCAN displacements of hydrogen in our DFT code (263 atoms): 987 s on 16 vCPUs (Intel Xeon 6975P-C)."]}